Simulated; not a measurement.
{"formula": "CaCO3", "space_group": "R-3c", "property": "infrared spectrum", "method": {"name": "r²SCAN, from the harmonic vibrations at Γ and the Born charges", "program": "dft", "known_error": "In our tests of r²SCAN on 200 measured infrared and Raman lines of 41 crystals, half of the frequencies were within 1.6% and nine in ten within 7%, soft ones worst, but no intensity was compared with a measurement."}, "notes": ["By symmetry, the optical modes are A1g + 4Eg, seen in Raman spectra alone; 3A2u + 5Eu, seen in infrared spectra alone; and 2A1u + 3A2g, seen in neither.", "The lines are at their harmonic, transverse frequencies. Stability away from Γ wasn't calculated. Intensities are areas, averaged over directions and for a mole of the formula as it's written. A relative one has the largest as 100, and is null where symmetry forbids the line. Brackets give the direction of the field that is absorbed. Only the main shares of the kinetic energy are given.", "The remaining notes are on the crystal's structure and ground state.", "The gap in r²SCAN is typically 20 to 30% too narrow, by our tests."], "values": {"infrared_active_lines": 8, "strongest_line_cm-1": 1411, "its_intensity_km_per_mol": 2898, "total_intensity_km_per_mol": 3814, "highest_polar_longitudinal_frequency_cm-1": 1560, "lines": [{"frequency_cm-1": 98, "symmetry": "A2u (∥ c)", "relative_intensity": 1, "raman_active": false, "kinetic_energy": "O 79%, Ca 19%", "motion": "turns CO₃ groups"}, {"frequency_cm-1": 101, "symmetry": "Eu (⊥ c)", "relative_intensity": 2, "raman_active": false, "kinetic_energy": "O 72%, Ca 27%", "motion": "turns CO₃ groups"}, {"frequency_cm-1": 160, "symmetry": "Eg", "relative_intensity": null, "raman_active": true, "kinetic_energy": "O 85%, C 15%", "motion": "shifts CO₃ groups"}, {"frequency_cm-1": 177, "symmetry": "A2g", "relative_intensity": null, "raman_active": false, "kinetic_energy": "O 92%", "motion": "turns CO₃ groups"}, {"frequency_cm-1": 224, "symmetry": "Eu (⊥ c)", "relative_intensity": 4, "raman_active": false, "kinetic_energy": "Ca 89%"}, {"frequency_cm-1": 285, "symmetry": "Eg", "relative_intensity": null, "raman_active": true, "kinetic_energy": "O 97%", "motion": "turns CO₃ groups"}, {"frequency_cm-1": 290, "symmetry": "A1u", "relative_intensity": null, "raman_active": false, "kinetic_energy": "Ca 100%"}, {"frequency_cm-1": 297, "symmetry": "Eu (⊥ c)", "relative_intensity": 14, "raman_active": false, "kinetic_energy": "O 52%, Ca 43%"}, {"frequency_cm-1": 308, "symmetry": "A2u (∥ c)", "relative_intensity": 7, "raman_active": false, "kinetic_energy": "O 52%, Ca 41%"}, {"frequency_cm-1": 317, "symmetry": "A2g", "relative_intensity": null, "raman_active": false, "kinetic_energy": "O 84%, C 16%", "motion": "shifts CO₃ groups"}, {"frequency_cm-1": 708, "symmetry": "Eu (⊥ c)", "relative_intensity": 0, "raman_active": false, "kinetic_energy": "O 92%", "motion": "bends CO₃ groups"}, {"frequency_cm-1": 709, "symmetry": "Eg", "relative_intensity": null, "raman_active": true, "kinetic_energy": "O 92%", "motion": "bends CO₃ groups"}, {"frequency_cm-1": 859, "symmetry": "A2u (∥ c)", "relative_intensity": 2, "raman_active": false, "kinetic_energy": "C 79%, O 21%", "motion": "bends CO₃ groups"}, {"frequency_cm-1": 865, "symmetry": "A2g", "relative_intensity": null, "raman_active": false, "kinetic_energy": "C 76%, O 24%", "motion": "bends CO₃ groups"}, {"frequency_cm-1": 1094, "symmetry": "A1u", "relative_intensity": null, "raman_active": false, "kinetic_energy": "O 100%", "motion": "stretches C–O symmetrically"}, {"frequency_cm-1": 1095, "symmetry": "A1g", "relative_intensity": null, "raman_active": true, "kinetic_energy": "O 100%", "motion": "stretches C–O symmetrically"}, {"frequency_cm-1": 1411, "symmetry": "Eu (⊥ c)", "relative_intensity": 100, "raman_active": false, "kinetic_energy": "C 74%, O 26%", "motion": "stretches C–O antisymmetrically"}, {"frequency_cm-1": 1443, "symmetry": "Eg", "relative_intensity": null, "raman_active": true, "kinetic_energy": "C 74%, O 26%", "motion": "stretches C–O antisymmetrically"}]}, "structure": {"cell": {"a": 5.003, "c": 16.966}, "sites": [["Ca", "6b", 0, 0, 0], ["C", "6a", 0, 0, 0.25], ["O", "18e", 0.2571, 0, 0.25]], "relaxed_in": "r²SCAN", "starting_structure": "a calculated one from the Materials Project"}, "measured": ["The measured highest Raman-active phonon that isn't an LO mode is 1440 cm⁻¹, by Raman spectroscopy, on a powder (Kim et al., RSC Advances, 2023).", "A measured frequency includes anharmonicity, which a harmonic one leaves out, and a mode that the measurement doesn't see can lie higher."], "ground_state": {"method": "r²SCAN", "program": "dft", "energy_above_hull_meV_per_atom": 0, "magnetic_order": "none"}, "notes_on_the_results": {"notes": ["Only a few kinds of bond are examined in naming a mode's motion, so it may also stretch others. The measured lines, matched by symmetry and order, are from Posch et al. (arXiv:0706.3963; at 300 K) and as quoted by Morita et al. (PMC10783172).", "The Born charges, as means over directions and each element's atoms, are 2.46 for Ca, 2.26 for C and −1.57 for O. A line's dipole needn't follow from the mean Born charges, since their principal values run from 0.32 to 3.24 for C and from −2.58 to −0.80 for O.", "The remaining notes are on the crystal's structure and ground state.", "The crystal's relaxation began in space group P2_1/c with 20 atoms in the primitive cell, and ended within 0.03 Å of the higher symmetry of space group R-3c."]}, "run_times": {"this_property": ["r²SCAN DFPT Γ-point phonons, permittivity and Born charges with their ground state (10 atoms, 108 k-points, further k-points of its own for the field's response): 12 s on 16 vCPUs (AMD EPYC)."]}}